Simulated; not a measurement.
{"material": "GaN with Mg on 25% of the cation sites and Zr on 25% of the cation sites, stress-free", "series": ["GaN with 12 Mg on cation sites and 12 X on cation sites, in a cell of 48 formula units, stress-free: the element X changes", "GaN with n Mg on cation sites and n Zr on cation sites, in a cell of 48 formula units, stress-free: the number n changes", "GaN with 12 X on cation sites and 12 Zr on cation sites, in a cell of 48 formula units, stress-free: the element X changes"], "method": "Plane-wave PAW DFT in our DFT code, with static nuclei, in a neutral periodic cell of 48 formula units, Ga24Mg12Zr12N48. Structures were searched with the learned potential PET-MAD, which also proposed the steps, and relaxed on r²SCAN+rVV10's forces at the k-point (¼, ¼, ¼). Values in r²SCAN, PBEsol and LDA are each relaxed again in that functional, on its own lattice, and HSE06's are single points on the r²SCAN+rVV10 structures. Energies, gaps and charges are taken on four k-points that include Γ, after a search for lower electronic states, which also tries spin in the main method, and in the others if the gap is narrow. A gap is between the last filled and the first empty level there, a defect's included. The smooth cutoff is centred at 570 eV, or 510 eV in HSE06. The cell's size and c/a are free, and it keeps its hexagonal or cubic shape. The cations are in one fixed quasi-random arrangement. Coordinations are Hoppe's effective ones, with their weighted bond lengths. The layered structure is the wurtzite's own cell, relaxed with each column's mean buckling held at zero, so it needn't be a minimum. Rock salt and zinc blende have a quasi-random arrangement of their own. Two cells' levels are lined up by the mean electrostatic potential at their N atoms. There is no vibrational, surface or interface energy.", "known_errors": ["The checks against measurements give mean differences, for r²SCAN+rVV10 unless another method is named. Our marks were set beforehand. A value's is in brackets, and changes between compositions or stresses have to be within 50% of their size, with 80% going the right way.", "The lattice constant a, against AlScN and GaScN films: 0.8% off on 13 values (mark 1%); the changes are 31% off; 9 of 9 go the right way. This met our marks.", "The ratio c/a, against AlScN, AlBN, GaScN and ZnMgO films: 0.9% off on 20 values (mark 1.5%); the changes are 33% off; 12 of 12 go the right way. This met our marks.", "The HSE06 gap, against AlScN, AlBN, AlYN and ZnMgO films: 12% off on 13 values (mark 10%); the changes are 39% off; 7 of 8 go the right way. This missed our marks.", "The dopant's share past which rock salt is lower than wurtzite, against where it first appears in films: 33% off on 4 values (mark 25%). This missed our marks. It's 49% against 35 to 40% in AlScN, 37% against 58% in ZnMgO, and 19% against 30% in AlCrN.", "Other dopants weren't checked, nor the effects of vacancies or strain.", "VASP's r²SCAN+rVV10 differs by 1% on 7 energies (of 339 meV per formula unit on average).", "In undoped crystals, on 33 energies (of 350 meV per formula unit on average), the differences from the RPA are 3% for r²SCAN+rVV10, 5% for r²SCAN, 9% for PBEsol, 6% for LDA and 4% for HSE06.", "A doped cell's stress-free phases are searched twice, the second time harder. So a lower form may remain.", "Another quasi-random arrangement of the dopants changed 36 energies between phases by 5% on average, and 27 meV per formula unit at most."], "energy_over_the_wurtzite_phase_meV_per_formula_unit": {"layered hexagonal (held flat)": {"r²SCAN+rVV10": 119.4, "r²SCAN": 129.3, "PBEsol": 102.3, "LDA": 101.2, "HSE06": 122.9, "methods_agree_on_the_sign": "yes"}, "rock salt": {"r²SCAN+rVV10": 202.7, "r²SCAN": 254.4, "PBEsol": 174.9, "LDA": 164.4, "HSE06": 246.8, "methods_agree_on_the_sign": "yes"}, "zinc blende": {"r²SCAN+rVV10": 66.3, "r²SCAN": 65.0, "PBEsol": 60.4, "LDA": 62.7, "HSE06": 70.9, "methods_agree_on_the_sign": "yes"}}, "lowest_of_these": {"r²SCAN+rVV10": "wurtzite", "r²SCAN": "wurtzite", "PBEsol": "wurtzite", "LDA": "wurtzite", "HSE06": "wurtzite"}, "changes": {"from": "GaN, stress-free", "the layered hexagonal (held flat) phase's energy over the wurtzite phase's, in meV per formula unit": {"r²SCAN+rVV10": -370.8, "r²SCAN": -366.1, "PBEsol": -365.8, "LDA": -385.8, "HSE06": -366.8, "methods_agree_on_the_sign": "yes"}, "the rock salt phase's energy over the wurtzite phase's, in meV per formula unit": {"r²SCAN+rVV10": -688.6, "r²SCAN": -692.7, "PBEsol": -685.6, "LDA": -716.2, "HSE06": -708.3, "methods_agree_on_the_sign": "yes"}, "the zinc blende phase's energy over the wurtzite phase's, in meV per formula unit": {"r²SCAN+rVV10": 52.6, "r²SCAN": 51.0, "PBEsol": 48.8, "LDA": 51.9, "HSE06": 52.0, "methods_agree_on_the_sign": "yes"}, "the wurtzite phase's gap, in eV": {"r²SCAN+rVV10": -0.16, "r²SCAN": -0.14, "PBEsol": -0.11, "LDA": -0.27, "HSE06": -0.3, "methods_agree_on_the_sign": "yes"}, "the wurtzite phase's last filled and first empty levels, in eV": {"HSE06": [-0.04, -0.35]}}, "phases": {"wurtzite": {"search": "PET-MAD relaxed 51 starts, of which 51 kept this phase, and r²SCAN+rVV10 refined 2.", "r²SCAN+rVV10": {"a_A": 3.353, "c_A": 5.178, "c_over_a": 1.544, "mean_u": 0.3917, "least_and_most_buckling_of_a_column_A": [0.4, 0.67], "volume_per_cation_site_A3": 25.21, "by_element": {"Ga": {"coordination": 3.9, "bond_A": 1.96, "bader_charge_e": 1.63}, "Mg": {"coordination": 3.9, "bond_A": 2.076, "bader_charge_e": 1.7}, "Zr": {"coordination": 3.9, "bond_A": 2.07, "bader_charge_e": 2.29}, "N": {"coordination": 3.9, "bond_A": 2.012, "bader_charge_e": -1.81}}}, "r²SCAN": {"a_A": 3.358, "c_A": 5.202}, "PBEsol": {"a_A": 3.355, "c_A": 5.179}, "LDA": {"a_A": 3.328, "c_A": 5.119}, "gap_eV": {"r²SCAN+rVV10": 2.21, "r²SCAN": 2.22, "PBEsol": 1.78, "LDA": 1.86, "HSE06": 2.96}}, "layered hexagonal (held flat)": {"r²SCAN+rVV10": {"a_A": 3.504, "c_A": 4.558, "c_over_a": 1.301, "mean_u": 0.5, "least_and_most_buckling_of_a_column_A": [0.0, 0.0], "volume_per_cation_site_A3": 24.23, "by_element": {"Ga": {"coordination": 3.9, "bond_A": 1.996, "bader_charge_e": 1.66}, "Mg": {"coordination": 4.5, "bond_A": 2.135, "bader_charge_e": 1.71}, "Zr": {"coordination": 4.5, "bond_A": 2.112, "bader_charge_e": 2.31}, "N": {"coordination": 4.2, "bond_A": 2.058, "bader_charge_e": -1.83}}}, "r²SCAN": {"a_A": 3.508, "c_A": 4.577}, "PBEsol": {"a_A": 3.508, "c_A": 4.548}, "LDA": {"a_A": 3.479, "c_A": 4.504}, "gap_eV": {"r²SCAN+rVV10": 1.63, "r²SCAN": 1.66, "PBEsol": 1.31, "LDA": 1.26, "HSE06": 2.31}, "last_filled_and_first_empty_levels'_shifts_from_the_wurtzite_phase_eV": {"HSE06": [0.32, -0.32]}}, "rock salt": {"search": "PET-MAD relaxed 51 starts, of which 51 kept this phase, and r²SCAN+rVV10 refined 2.", "r²SCAN+rVV10": {"a_A": 4.366, "volume_per_cation_site_A3": 20.8, "by_element": {"Ga": {"coordination": 5.7, "bond_A": 2.139, "bader_charge_e": 1.69}, "Zr": {"coordination": 5.9, "bond_A": 2.191, "bader_charge_e": 2.37}, "Mg": {"coordination": 5.9, "bond_A": 2.217, "bader_charge_e": 1.72}, "N": {"coordination": 5.8, "bond_A": 2.172, "bader_charge_e": -1.86}}}, "r²SCAN": {"a_A": 4.376}, "PBEsol": {"a_A": 4.366}, "LDA": {"a_A": 4.329}, "gap_eV": {"r²SCAN+rVV10": 2.04, "r²SCAN": 2.06, "PBEsol": 1.63, "LDA": 1.61, "HSE06": 2.68}, "last_filled_and_first_empty_levels'_shifts_from_the_wurtzite_phase_eV": {"HSE06": [-0.1, -0.37]}}, "zinc blende": {"search": "PET-MAD relaxed 51 starts, of which 51 kept this phase, and r²SCAN+rVV10 refined 2.", "r²SCAN+rVV10": {"a_A": 4.666, "volume_per_cation_site_A3": 25.4, "by_element": {"Ga": {"coordination": 3.9, "bond_A": 1.965, "bader_charge_e": 1.61}, "Zr": {"coordination": 4.0, "bond_A": 2.064, "bader_charge_e": 2.26}, "Mg": {"coordination": 3.9, "bond_A": 2.077, "bader_charge_e": 1.69}, "N": {"coordination": 3.9, "bond_A": 2.014, "bader_charge_e": -1.79}}}, "r²SCAN": {"a_A": 4.676}, "PBEsol": {"a_A": 4.669}, "LDA": {"a_A": 4.627}, "gap_eV": {"r²SCAN+rVV10": 1.97, "r²SCAN": 2.0, "PBEsol": 1.58, "LDA": 1.62, "HSE06": 2.64}, "last_filled_and_first_empty_levels'_shifts_from_the_wurtzite_phase_eV": {"HSE06": [-0.1, -0.42]}}}, "r²SCAN+rVV10_structure_of_the_wurtzite_phase": {"cell_A": [[10.059, 0.0, 0.0], [0.0, 11.615, 0.0], [0.0, 0.0, 10.356]], "fractional_positions": {"Ga": "0.9952 0.0060 0.0057; 0.1680 0.2424 0.0030; 0.9997 0.0102 0.5024; 0.1591 0.2489 0.5034; 0.0027 0.1728 0.7530; 0.1674 0.4071 0.7497; 0.9956 0.6652 0.2560; 0.9957 0.4934 0.5136; 0.9954 0.6605 0.7454; 0.3286 0.1696 0.2558; 0.5020 0.4083 0.2554; 0.5016 0.2460 0.5158; 0.5024 0.9267 0.2526; 0.4953 0.9379 0.7554; 0.8370 0.2432 0.9934; 0.6704 0.0020 0.5039; 0.8384 0.2443 0.5105; 0.6690 0.1701 0.7514; 0.8280 0.4109 0.7498; 0.6630 0.4927 0.9953; 0.8406 0.9179 0.2577; 0.6725 0.4934 0.5107; 0.8325 0.7475 0.5016; 0.6791 0.6554 0.7585", "Mg": "0.0074 0.1622 0.2477; 0.1669 0.4070 0.2471; 0.1620 0.9295 0.2493; 0.1708 0.9290 0.7494; 0.3315 0.0086 0.0068; 0.3336 0.0091 0.4901; 0.3298 0.1622 0.7395; 0.5002 0.4184 0.7464; 0.3325 0.4920 0.0054; 0.3212 0.6578 0.7578; 0.6756 0.9981 0.9986; 0.8360 0.7560 0.0003", "Zr": "0.9990 0.4955 0.9844; 0.1518 0.7624 0.9948; 0.1566 0.7571 0.5033; 0.4968 0.2512 0.9821; 0.5043 0.7556 0.9675; 0.3338 0.6697 0.2324; 0.3296 0.4895 0.4905; 0.5062 0.7566 0.5223; 0.6683 0.1604 0.2474; 0.8377 0.4130 0.2520; 0.6701 0.6683 0.2421; 0.8389 0.9187 0.7429", "N": "0.9864 0.9977 0.1905; 0.1741 0.2432 0.1875; 0.9958 0.1695 0.4463; 0.1497 0.4151 0.4469; 0.9981 0.0155 0.6900; 0.1561 0.2530 0.6893; 0.9997 0.1689 0.9427; 0.1660 0.4064 0.9400; 0.9982 0.5074 0.1865; 0.1534 0.7468 0.2014; 0.9871 0.6565 0.4459; 0.1514 0.9210 0.4500; 0.9960 0.4945 0.7041; 0.1524 0.7482 0.7007; 0.9932 0.6646 0.9326; 0.1573 0.9285 0.9517; 0.3448 0.0065 0.2112; 0.4988 0.2516 0.1918; 0.3334 0.1880 0.4451; 0.5172 0.4097 0.4461; 0.3419 0.9925 0.6836; 0.5105 0.2473 0.7007; 0.3259 0.1732 0.9391; 0.5035 0.4232 0.9452; 0.3444 0.4973 0.2174; 0.5061 0.7616 0.1830; 0.3381 0.6727 0.4434; 0.5176 0.9150 0.4427; 0.3211 0.4937 0.6844; 0.5111 0.7458 0.7241; 0.3244 0.6692 0.9690; 0.5027 0.9250 0.9399; 0.6727 0.9897 0.2011; 0.8342 0.2500 0.1852; 0.6706 0.1659 0.4490; 0.8340 0.4121 0.4529; 0.6643 0.0069 0.6925; 0.8333 0.2504 0.6973; 0.6770 0.1673 0.9437; 0.8233 0.4075 0.9433; 0.6628 0.4933 0.1914; 0.8404 0.7521 0.2032; 0.6692 0.6609 0.4461; 0.8343 0.9143 0.4537; 0.6765 0.5009 0.6942; 0.8329 0.7387 0.6897; 0.6775 0.6544 0.9507; 0.8439 0.9197 0.9347"}}, "run_times": ["one phase's search with PET-MAD, and its r²SCAN+rVV10 relaxations in our DFT code, 6 runs (96 atoms): 93 to 258 s each on 8 vCPUs (AMD EPYC).", "one route's r²SCAN+rVV10 relaxations and elastic bands in our DFT code, with starts and steps from PET-MAD (96 atoms): 700 s on 8 vCPUs (Intel Xeon).", "r²SCAN+rVV10 single points in our DFT code, with a search for lower electronic states and Bader charges (96 atoms): 996 s on 8 vCPUs (Intel Xeon).", "the phases, bands and saddle relaxed again in r²SCAN, in our DFT code, with steps from PET-MAD (96 atoms): 491 s on 8 vCPUs (AMD EPYC).", "r²SCAN single points in our DFT code, with a search for lower electronic states (96 atoms): 632 s on 8 vCPUs (Intel Xeon).", "the phases, bands and saddle relaxed again in PBEsol, in our DFT code, with steps from PET-MAD (96 atoms): 527 s on 8 vCPUs (Intel Xeon).", "PBEsol single points in our DFT code, with a search for lower electronic states (96 atoms): 173 s on 8 vCPUs (Intel Xeon).", "the phases, bands and saddle relaxed again in LDA, in our DFT code, with steps from PET-MAD (96 atoms): 838 s on 8 vCPUs (Intel Xeon).", "LDA single points in our DFT code, with a search for lower electronic states (96 atoms): 106 s on 8 vCPUs (Intel Xeon).", "HSE06 single points in our DFT code, with a search for lower electronic states (96 atoms): 2,649 s on 16 vCPUs (Intel Xeon)."]}